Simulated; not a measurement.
{"formula": "Ca3Ir2Si4", "space_group": "C2/m", "property": "Mössbauer parameters", "of": {"nucleus": "193Ir"}, "method": {"name": "r²SCAN", "program": "dft", "known_error": "These runs use's own PAW data, which differ from the ground state's."}, "notes": ["Spin–orbit coupling is left out, which can move the gradients at and beside Ir. In our tests it moved some heavy elements' by next to nothing, and Bi's in Bi₂Se₃ by over half."], "structure": {"cell": {"a": 11.078, "b": 4.142, "c": 8.019, "beta": 106.98}, "sites": [["Ca", "2a", 0, 0, 0], ["Ca", "4i", 0.3933, 0, 0.3068], ["Ir", "4i", 0.307, 0, 0.6424], ["Si", "4i", 0.111, 0, 0.409], ["Si", "4i", 0.2715, 0, 0.9197]], "relaxed_in": "r²SCAN", "starting_structure": "a calculated one from the Alexandria database"}, "values": {"sites": {"Ir": {"isomer_shift_mm_per_s": 0.45, "quadrupole_splitting_mm_per_s": -2.13, "Vzz_1e21_V_per_m2": -12.9, "asymmetry": 0.67, "Vzz_axis": "at 64° to its shortest bond (to Si)"}}}, "ground_state": {"method": "r²SCAN", "program": "dft", "energy_above_hull_meV_per_atom": 68, "magnetic_order": "none"}, "notes_on_the_results": {"notes": ["The parameters are for atoms at rest. Velocities are for the γ ray of 73 keV. The splitting has the sign of eQVzz, for the ground level's tabulated quadrupole moment Q of +751 mb (Stone, IAEA, INDC(NDS)-0833, 2021).", "By Löwdin's projections in the DFT code, Ir's d orbitals hold 8.14 electrons, and dxy + dx²−y² − (dxz + dyz)/2 − dz² is −0.11, with z along the axis of Vzz. These counts move charge from anions to cations, so they compare only between sites with like neighbours, and to about 0.03 electron. A positive imbalance makes Vzz more positive, but uneven p orbitals, which aren't counted, often outweigh it.", "The isomer shift is against Ir metal, from the density at the nucleus by a straight line that is fitted to the measured shifts of 7 sites. So few sites make the known error itself unsure, and five of them are complex ions, which we calculated in salts of our own choice."]}, "run_times": {"this_property": ["r²SCAN single point with electric field gradients (9 atoms, 2,400 k-points): 70 s on 16 vCPUs (Intel Xeon).", "r²SCAN single point with electric field gradients on a coarser k-mesh as a check (9 atoms, 1,296 k-points): 66 s on 4 vCPUs (Intel Xeon).", "r²SCAN single point (9 atoms, 576 k-points): 11 s on 16 vCPUs (AMD EPYC).", "Together these used 26 vCPU-minutes."]}}